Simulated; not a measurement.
{"formula": "Y3RhSe2", "space_group": "Immm", "property": "magnetic moments under pressure", "method": {"name": "r²SCAN, from cells of slightly less and more volume with the shape and atoms relaxed, at 0 K", "program": "dft", "known_error": "In our tests of r²SCAN on three strongly magnetic metals, the net moment's fall with pressure was within 12% of the measured one in two of them, but three times too small in YFe₂, and in 29 crystals whose d ln m/d ln V was 1 or more, another meta-GGA found no magnetic order in half, and typically differed by a factor of two in the rest."}, "caution": "The crystal's structure or ground state is in some doubt; see the notes after the results.", "values": {"log_moment_slope_with_log_volume": 1.1, "hydrostatic_bulk_modulus_GPa": 75.7}, "structure": {"cell": {"a": 3.967, "b": 5.831, "c": 12.571}, "sites": [["Y", "2a", 0, 0, 0], ["Y", "4i", 0, 0, 0.3511], ["Rh", "2d", 0.5, 0, 0.5], ["Se", "4j", 0.5, 0, 0.1731]], "relaxed_in": "r²SCAN", "starting_structure": "a calculated one from the Alexandria database"}, "ground_state": {"method": "r²SCAN", "program": "dft", "energy_above_hull_meV_per_atom": 59, "magnetic_order": "antiferromagnetic"}, "notes_on_the_results": {"notes": ["With 2% less and more volume (steps of 0.02 in ln V), and the shape and atoms relaxed, in the same magnetic order, the pressure changes by +1.59 and −1.44 GPa, which is a bulk modulus of 75.7 GPa. Each 1% of volume changes a by 0.34%, b by 0.32% and c by 0.33%.", "The integral of the spin density's size, which is 0.22 μB per atom, changes by −1.88% when squeezed and by +2.53% when stretched, so d ln m/d ln V is 1.10.", "The remaining notes are on the crystal's structure and ground state.", "Only some starts reach its moments, and DFT often gives such a metal moments that the real one lacks, so this one's may not be real."]}, "run_times": {"this_property": ["r²SCAN relaxation in a fixed cell, 8 runs (12 atoms, 324 k-points, spin-polarised): from 13 s (1 step) to 56 s (2 steps) on 16 vCPUs, summing to 4.5 min."]}}